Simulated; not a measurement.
{"formula": "GdMgPd", "space_group": "P-62m", "property": "Bader charges", "method": {"name": "r²SCAN, with Bader's analysis of the density", "program": "our DFT code", "known_error": "In our tests on over 100 crystals, our DFT code's and VASP's mean charges of an element differed by 0.01 e in the median, and by about 0.3 e at most, in perchlorates, where our DFT code's match a calculation with all the electrons."}, "notes": ["Sites are numbered by element in the order of the structure's list, and are given only where an element's atoms differ by 0.05 e or more.", "A Bader charge is not an oxidation state: in a salt it's usually smaller, and in an alloy it also counts how the atoms share the space.", "Our own script averages the atoms' charges, and gives any maximum of the density on a bond between two like atoms of a non-metal or metalloid to those atoms.", "Electrons between the atoms, as in an electride, count as an atom's unless the density has a maximum there.", "The remaining notes are on the crystal's structure and ground state.", "r²SCAN can choose the wrong magnetic order in a metal."], "caution": "The crystal's structure or ground state is in some doubt; see the notes after the results.", "values": {"mean_charges_e": {"Gd": 1.38, "Mg": 1.32, "Pd": -2.7}, "charges_of_unlike_sites_e": {"Pd1": -3.18, "Pd2": -2.46}, "mean_basin_volumes_Å3": {"Gd": 20.1, "Mg": 8.3, "Pd": 37.6}}, "structure": {"cell": {"a": 7.497, "c": 4.071}, "sites": [["Gd", "3f", 0.4144, 0, 0], ["Mg", "3g", 0.7587, 0, 0.5], ["Pd", "1a", 0, 0, 0], ["Pd", "2d", "1/3", "2/3", 0.5]], "relaxed_in": "r²SCAN", "starting_structure": "a measured one from the Crystallography Open Database"}, "ground_state": {"method": "r²SCAN", "program": "our DFT code", "energy_above_hull_meV_per_atom": 0, "magnetic_order": "ferromagnetic", "kind_of_order_is_decided_in_this_method": false}, "notes_on_the_results": {"notes": ["The remaining notes are on the crystal's structure and ground state.", "The magnetic order is undecided, since the lowest states are too close to rank with confidence."]}, "run_times": {"this_property": ["Our DFT code, r²SCAN single point with Bader charges (9 atoms, 588 k-points, spin-polarised): 5.0 min on 4 vCPUs (Intel Xeon)."]}}